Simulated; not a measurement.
{"material": "amorphous Fe₄₁Co₃₈P₂₁", "nominal_atomic_percent": {"Co": 38.0, "Fe": 41.0, "P": 21.0}, "how_its_cells_were_made": "The learned potential PET-OMat-S 1.0 cooled 4 melts of about 100 atoms (starting temperature 1500 to 1600 K) at 17 K/ps, with its pressure corrected to DFT's, to 45% of their starting temperature, and then to 300 K in a few ps. VASP, in r²SCAN at one k-point, with collinear spin from a ferromagnetic start, then relaxed each glass's atoms and volume at 0 K. So fast a quench leaves more disorder than a real glass has, and the composition may really crystallise or unmix.", "cell": "Number 3 of 4. One cell's values scatter about the glass's.", "atoms_in_the_cell": {"Co": 37, "Fe": 40, "P": 21}, "structure": {"method": "A learned potential's quench, relaxed in r²SCAN by VASP.", "cubic_cell_side_angstrom": 10.359, "positions_angstrom": {"Co": [[1.14, 7.65, 2.42], [5.88, 1.26, 8.14], [7.73, 2.0, 0.13], [3.71, 9.08, 10.18], [9.94, 3.57, 10.02], [8.82, 9.24, 5.09], [2.47, 7.89, 5.6], [7.79, 2.29, 6.44], [5.33, 3.21, 3.47], [3.55, 1.44, 2.4], [5.48, 5.2, 9.91], [10.25, 2.96, 7.35], [5.33, 7.57, 0.31], [4.07, 1.38, 10.01], [2.53, 5.47, 2.19], [8.98, 1.33, 4.3], [7.53, 8.16, 9.51], [5.16, 0.69, 4.05], [1.33, 3.88, 4.16], [2.06, 9.79, 1.57], [1.84, 10.27, 9.29], [3.79, 7.33, 3.56], [3.73, 2.0, 7.45], [1.52, 1.1, 7.08], [1.04, 9.18, 7.1], [6.14, 3.73, 7.88], [5.99, 10.11, 10.2], [1.03, 4.94, 8.5], [3.62, 4.04, 8.78], [0.24, 7.83, 4.71], [9.29, 3.84, 5.03], [9.36, 7.27, 6.79], [6.98, 6.34, 7.89], [0.61, 5.77, 0.69], [3.03, 8.21, 8.03], [4.04, 3.57, 1.02], [8.67, 7.48, 3.24]], "Fe": [[1.71, 2.49, 9.08], [9.75, 8.82, 8.8], [9.95, 9.63, 2.87], [7.82, 0.17, 8.61], [3.46, 5.09, 4.92], [3.04, 1.83, 4.91], [4.75, 7.28, 6.16], [7.51, 5.11, 3.37], [2.06, 3.57, 6.65], [6.8, 4.76, 5.79], [9.38, 7.64, 0.97], [9.33, 3.2, 2.57], [6.71, 3.84, 1.5], [0.9, 10.2, 5.02], [6.82, 0.07, 5.94], [7.27, 6.34, 0.89], [8.51, 10.05, 0.6], [4.75, 9.53, 2.04], [10.23, 5.52, 3.09], [1.18, 1.39, 3.18], [3.28, 6.27, 10.06], [2.94, 5.92, 7.31], [1.45, 7.82, 10.09], [7.21, 9.76, 3.36], [7.68, 4.48, 9.61], [10.05, 1.03, 9.06], [8.75, 4.76, 7.37], [9.32, 6.32, 9.26], [2.9, 9.7, 3.78], [6.26, 7.49, 2.92], [7.06, 7.47, 5.35], [5.85, 1.4, 1.7], [0.7, 5.49, 5.99], [1.43, 3.22, 1.64], [9.45, 0.48, 6.74], [5.49, 2.18, 5.82], [5.71, 8.84, 7.93], [3.6, 10.07, 6.14], [5.0, 5.56, 1.98], [10.22, 1.45, 1.08]], "P": [[0.49, 2.18, 5.32], [8.37, 2.58, 8.48], [3.23, 7.67, 1.5], [7.01, 8.65, 1.26], [8.18, 1.2, 2.22], [2.21, 1.38, 0.69], [3.19, 3.53, 3.12], [5.19, 8.89, 4.52], [5.66, 2.9, 9.94], [7.35, 2.89, 4.33], [5.47, 5.89, 4.28], [4.02, 10.31, 8.37], [8.9, 6.02, 5.08], [2.15, 4.41, 0.01], [4.36, 4.05, 6.67], [0.24, 9.56, 0.44], [4.87, 6.8, 8.47], [0.91, 7.08, 7.88], [7.92, 8.72, 7.26], [1.81, 6.34, 4.12], [8.97, 4.98, 1.18]]}}, "density": {"method": "The volume that VASP's r²SCAN gave after the learned potential's quench.", "known_error": "Against 31 measured amorphous metals it was 3% high on average, and its root-mean-square error in a change was 9%.", "g_per_cm3": 7.57}}